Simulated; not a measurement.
{"formula": "Cs2ClF", "space_group": "R-3m", "property": "spin–orbit splittings at the band edges", "method": {"name": "r²SCAN with spin–orbit coupling", "program": "dft", "known_error": "In our tests on 11 semiconductors with no atom heavier than tellurium, r²SCAN's split-off energies were typically 5% under the measured ones (in Carrier and Wei, arXiv:cond-mat/0403409), while its gaps are usually too narrow, and its spin splittings have had only one test against measurement (Sakano et al., arXiv:1205.3005)."}, "notes": ["The bands, and so the gap, were made self-consistent with spin–orbit coupling, with no atom moved.", "The crystal has an inversion, which with time reversal keeps every level twofold, so no band's spins are split.", "The remaining notes are on the crystal's structure and ground state.", "The gap of a halide in r²SCAN+rVV10 is typically 25 to 35% too narrow, by our tests."], "values": {"r²SCAN_gap_without_the_coupling_eV": 5.77, "r²SCAN_gap_with_the_coupling_eV": 5.72, "valence_top_at": "Γ", "conduction_bottom_at": "Γ", "valence_split_off_energy_eV": 0.14, "valence_spin_splitting_meV": 0, "valence_spin_splitting_coefficient_α_eV_Å": 0, "conduction_spin_splitting_meV": 0, "conduction_spin_splitting_coefficient_α_eV_Å": 0}, "structure": {"cell": {"a": 4.474, "c": 22.739}, "sites": [["Cs", "6c", 0, 0, 0.2362], ["Cl", "3a", 0, 0, 0], ["F", "3b", 0, 0, 0.5]], "relaxed_in": "r²SCAN+rVV10", "starting_structure": "a calculated one from the Alexandria database"}, "ground_state": {"method": "r²SCAN+rVV10", "program": "dft", "energy_above_hull_meV_per_atom": 43, "magnetic_order": "none"}, "notes_on_the_results": {"notes": ["Without the coupling, the valence edge at Γ has three levels within 245 meV. With it, the second pair of levels there lies 70 meV lower than the first, and the third 314 meV lower. That fits one threefold level which the crystal field has split, with a split-off energy of 144 meV, though the levels' orbitals weren't examined.", "Without the coupling, the conduction edge isn't a threefold level that lies clear of the other bands, so it gets no split-off energy."]}, "run_times": {"this_property": ["r²SCAN single point, 2 runs (4 atoms): 5 s (64 k-points) and 11 s (338 k-points) on 4 vCPUs (Intel Xeon).", "r²SCAN single point with band energies, 2 runs (4 atoms, 64 k-points): 5 s (bands at 3 k-points) and 13 s (bands at 68 k-points) on 4 vCPUs (Intel Xeon).", "r²SCAN+SOC single point with band energies (4 atoms, 64 k-points, with a search for the band edges over many further k-points): 3 s on 16 vCPUs (AMD EPYC).", "Together these used 3.1 vCPU-minutes."]}}